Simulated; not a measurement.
{"formula": "CaGaSiH", "space_group": "P3m1", "property": "effective masses", "method": {"name": "r²SCAN without spin–orbit coupling or phonons, as the bare bands' conductivity masses, averaged over each edge's carriers at 300 K", "program": "The DFT code and BoltzTraP2 26.3.1", "known_error": "In our tests against HSE06 with spin–orbit coupling, r²SCAN's mean masses were 8% off for the electrons of 12 semiconductors and 13% off for the holes of nine, which were mostly too light."}, "notes": ["A carrier's mass is the harmonic mean over directions.", "The distance to the next band is the least at one k-point, among the states within 0.1 eV of the edge."], "caution": "The crystal's structure or ground state is in some doubt; see the notes after the results.", "structure": {"cell": {"a": 4.066, "c": 4.757}, "sites": [["Ca", "1a", 0, 0, 0], ["Ga", "1b", "1/3", "2/3", 0.4426], ["Si", "1c", "2/3", "1/3", 0.5626], ["H", "1b", "1/3", "2/3", 0.0784]], "relaxed_in": "r²SCAN", "starting_structure": "a calculated one from the Materials Project"}, "values": {"electron_mass_mₑ": 0.28, "electron_masses_by_direction_mₑ": {"in the ab plane": 0.23, "along c": 0.53}, "electron_density_of_states_mass_mₑ": 0.92, "effective_density_of_conduction_states_at_300_K_per_cm3": 2.2e+19, "conduction_bottom_at": "M", "distance_to_the_next_conduction_band_eV": 1.02, "hole_mass_mₑ": 0.42, "hole_masses_by_direction_mₑ": {"in the ab plane": 0.41, "along c": 0.44}, "hole_density_of_states_mass_mₑ": 0.41, "effective_density_of_valence_states_at_300_K_per_cm3": 6.7e+18, "valence_top_at": "A", "distance_to_the_next_valence_band_eV": 0.19}, "ground_state": {"method": "r²SCAN", "program": "dft", "energy_above_hull_meV_per_atom": 16, "magnetic_order": "none"}, "notes_on_the_results": {"notes": ["The remaining notes are on the crystal's structure and ground state.", "In r²SCAN, a gap as narrow as this crystal's is often half the real one, or less."]}, "run_times": {"this_property": ["r²SCAN single point with band energies, 5 runs (4 atoms, 448 k-points): from 8 s (bands at 248 k-points) to 13 s (bands at 320 k-points) on 4 vCPUs (Intel Xeon), summing to 53 s.", "BoltzTraP2, band interpolation and Boltzmann transport (4 atoms, 4 bands, 566 irreducible k-points): 11 s on 4 vCPUs (Intel Xeon).", "Together these used 4.3 vCPU-minutes."]}}